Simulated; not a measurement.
{"formula": "Y5Ag2Ga2", "space_group": "Cmce", "property": "relaxed structure and formation energy", "method": {"name": "r²SCAN", "program": "dft", "known_error": "On alloys and other crystals with few anions or none in our tests, it missed measured formation enthalpies by 0.05 eV per atom and volumes by 1.5% on average. Its competing phases and elements may have used any of our builds. Put on one zero, their energies agreed within 0.13 meV per atom in nine of ten, but about one magnetic run in fifty ended in another state."}, "notes": ["A learned potential took the relaxation's first steps, and DFT finished it. No distortion of lower symmetry was looked for, except any that an order of spins or orbitals brings, so the crystal may be unstable against one.", "The hull is built from a list of measured and predicted phases of these elements, in the same method. Most of those were relaxed by a learned potential and then loosely by DFT, which in a few left the potential's cell as it was.", "In our tests the cohesive energies of 22 transition metals missed by 0.4 eV per atom on average, and a compound carries its elements' errors in proportion.", "The states at the Fermi level are averaged over about 0.1 eV.", "A label such as Y1 counts that element's sites, in the structure's order.", "The formation energy is relative to hcp Y (ferromagnetic in r²SCAN, unlike the real metal; the moments lower that metal by about 40 meV per Y atom), fcc Ag and α-Ga.", "Our list of phases has no other structure of this formula, so none was compared."], "values": {"formation_energy_eV_per_atom": -0.455, "energy_above_hull_meV_per_atom": 52, "cohesive_energy_eV_per_atom": 4.01, "band_gap_eV": 0.0, "states_at_fermi_level_per_eV_per_atom": 0.74, "unenhanced_sommerfeld_coefficient_mJ_per_K2_per_mol_of_atoms": 1.74, "density_g_per_cm3": 5.8, "volume_Å3_per_atom": 25.44, "magnetic_order": "none", "dimensions_of_bonding": 3, "is_polar": false, "nearest_neighbours_Å": {"Ga–Ga": 2.56, "Y–Ag": 3.02, "Y–Ga": 3.03}, "neighbours": {"Y1": "4 Ga at 3.03 Å, 2 Ag at 3.37 Å and 8 Y (4 at 3.50 and 4 at 3.55 Å)", "Y2": "3 Ag (1 at 3.02, 1 at 3.08 and 1 at 3.09 Å), 3 Ga (1 at 3.06, 1 at 3.13 and 1 at 3.15 Å) and 2 Y at 3.50 and 3.55 Å", "Ag": "7 Y at 3.02 to 3.37 Å", "Ga": "1 Ga at 2.56 Å and 8 Y at 3.03 to 3.15 Å"}, "shortest_distances_of_other_pairs_Å": {"Ag–Ag": 3.98}, "lowest_mixture_of_other_formulas": [{"formula": "Y3Ga2", "space_group": "I4/mcm", "share_of_atoms": 0.556, "formation_energy_eV_per_atom": -0.653, "structure_is_from": "the Materials Project"}, {"formula": "YAg", "space_group": "Pm-3m", "share_of_atoms": 0.444, "formation_energy_eV_per_atom": -0.323, "structure_is_from": "the Materials Project"}], "energy_above_that_mixture_meV_per_atom": 52}, "structure": {"cell": {"a": 15.901, "b": 7.585, "c": 7.594}, "sites": [["Y", "4a", 0, 0, 0], ["Y", "16g", 0.1349, 0.1808, 0.325], ["Ag", "8d", 0.212, 0, 0], ["Ga", "8f", 0, 0.1189, 0.6195]], "relaxed_in": "r²SCAN", "before_relaxation": {"source": "a calculated one from the Alexandria database", "space_group": "Cmce", "cell": {"a": 16.003, "b": 7.607, "c": 7.601}, "sites": [["Y", "4a", 0, 0, 0], ["Y", "16g", 0.1347, 0.1803, 0.3244], ["Ag", "8d", 0.2128, 0, 0], ["Ga", "8f", 0, 0.1196, 0.6201]]}}, "notes_on_the_results": {"notes": ["No lower state came from starting with parallel or opposed spins."]}, "run_times": {"relaxation_and_ground_state": ["The learned potential PET-MAD, first guess at the structure, which DFT may not use (18 atoms): 14 s on 4 vCPUs (AMD EPYC).", "r²SCAN single point, 3 runs (18 atoms): from 19 s (96 k-points, light settings) to 42 s (90 k-points, light settings) on 4 vCPUs (Intel Xeon), summing to 98 s.", "r²SCAN single point, 10 runs: from 16 s (18 atoms, 200 k-points) to 65 s (18 atoms, 90 k-points, spin-polarised, light settings) on 16 vCPUs, summing to 5.8 min.", "r²SCAN relaxation (18 atoms, 90 k-points, 6 steps): 20 s on 16 vCPUs (Intel Xeon).", "r²SCAN single point with band energies (18 atoms, 120 k-points, bands at 122 k-points): 48 s on 16 vCPUs (AMD EPYC).", "Together these used 2.0 vCPU-hours."]}}